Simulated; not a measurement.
{"formula": "Na4LiIO6", "space_group": "C2/m", "property": "spin–orbit splittings at the band edges", "method": {"name": "r²SCAN with spin–orbit coupling", "program": "dft", "known_error": "In our tests on 11 semiconductors with no atom heavier than tellurium, r²SCAN's split-off energies were typically 5% under the measured ones (in Carrier and Wei, arXiv:cond-mat/0403409), while its gaps are usually too narrow, and its spin splittings have had only one test against measurement (Sakano et al., arXiv:1205.3005)."}, "notes": ["The bands, and so the gap, were made self-consistent with spin–orbit coupling, with no atom moved.", "The crystal has an inversion, which with time reversal keeps every level twofold, so no band's spins are split.", "Coordinates of k are in the reciprocal axes of the conventional cell.", "The remaining notes are on the crystal's structure and ground state.", "The gap in r²SCAN is typically 20 to 30% too narrow, by our tests."], "structure": {"cell": {"a": 5.749, "b": 9.649, "c": 5.657, "beta": 116.82}, "sites": [["Na", "4g", 0, 0.3236, 0], ["Na", "4h", 0, 0.1658, 0.5], ["Li", "2a", 0, 0, 0], ["I", "2d", 0, 0.5, 0.5], ["O", "4i", 0.3099, 0, 0.6949], ["O", "8j", 0.2296, 0.3631, 0.7334]], "relaxed_in": "r²SCAN", "starting_structure": "a calculated one, made by putting other elements into a structure from the Materials Project or the Crystallography Open Database and relaxing it with the learned potential PET-OMat"}, "values": {"r²SCAN_gap_without_the_coupling_eV": 2.96, "r²SCAN_gap_with_the_coupling_eV": 2.97, "valence_top_at": "near k = (0.48, 0.02, −0.52)", "conduction_bottom_at": "Γ", "valence_spin_splitting_meV": 0, "valence_spin_splitting_coefficient_α_eV_Å": 0, "conduction_spin_splitting_meV": 0, "conduction_spin_splitting_coefficient_α_eV_Å": 0}, "ground_state": {"method": "r²SCAN", "program": "dft", "energy_above_hull_meV_per_atom": 5, "magnetic_order": "none"}, "notes_on_the_results": {"notes": ["Without the coupling, neither edge is a threefold level that lies clear of the other bands, so no split-off energy is given."]}, "run_times": {"this_property": ["r²SCAN+SOC single point with band energies (12 atoms, 4×4×4 k-mesh, with a search for the band edges over many further k-points): 11 s on 16 vCPUs (Intel Xeon)."]}}